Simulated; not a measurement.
{"material": "amorphous SiO₂/largely crystalline HfO₂ with an oxide layer of 75% Ho and 25% Ge", "family": "dipole layers between amorphous silica and largely crystalline hafnia", "design": {"dopant": "Ho", "codopant": "Ge", "share": 25}, "added_cations_1e14_per_cm2": {"Ge": 1.81, "Ho": 5.44}, "method": "Learned potentials made this structure. NEP89 quenched the two films, and PET-MAD relaxed them, and then, with every mass set to 25 u, melted the middle of the stack at 5000 K, held it at 3200 K for 4.5 ps, cooled it to 1400 K in 9 ps and then to 100 K, and relaxed it. r²SCAN in our DFT code at 500 eV (PAW, Γ point, dipole correction) then relaxed it for up to 12 steps, towards 0.12 eV/Å. Atoms tagged 0 stayed where the potentials put them, and those tagged 2 moved as one body. The undoped stacks' and crystalline oxides' values were calculated beforehand in our DFT code, with the same PAW files. A threshold shift is the vacuum step of a blank, which is the same stack with a layer of HfO₂, less this stack's. The learned potential is poor for open 4f shells, so it melted Y in place of Ho, and only the DFT relaxation tells the two apart. There Ho is trivalent, with its 4f electrons held in the core, so their levels are left out of the gap.", "check_against_measurements": "This method missed its check: for six elements, differences between mean shifts were 0.32 V off, where 0.25 was allowed and predicting no change gives 0.44. That supports a large change's direction, and not its size. The other quantities are unchecked. No measured shift was compared for Ge. No measured shift was compared for Ho.", "limits": "There is no silicon channel, gate metal or fixed charge, and the layer was put at the interface by hand. The potentials have no explicit long-range electrostatics. PET-MAD's energies favour large dipoles more than r²SCAN's do, so it probably exaggerates differences between layers. The slab's free faces can set its gap. The melt's height is fixed by an assumed volume for each oxide, which the added thickness mostly repeats.", "note": "This is one small glass. Its step scatters from glass to glass by 0.6 to 1.2 V, depending on the layer, so only the mean of many is a prediction. A state's shares are as our DFT code divides it among the atoms, and another division would give other shares.", "caution": "Some of these results are doubtful; see the notes after them.", "zero_of_the_shifts": "The blank only adds HfO₂ to HfO₂, which should shift nothing, yet its vacuum step lies 0.26 ± 0.05 V from that of the stack with no layer, for an unknown cause. So the zero of these shifts is unsure by about that much, and those from the blank were mostly more negative than the measured ones.", "threshold_shift_of_all_cells_V": {"mean": -0.332, "standard_error": 0.077, "cells": 127, "mean_from_the_stack_with_no_layer": -0.067}, "r2SCAN": {"vacuum_step_hafnia_less_silica_eV": -0.889, "slab_gap_eV": 3.849, "highest_filled_state_shares": {"O": 0.95, "Si": 0.0, "Hf": 0.05, "Ho": 0.0, "Ge": 0.0}, "lowest_empty_state_shares": {"O": 0.5, "Si": 0.04, "Hf": 0.09, "Ho": 0.36, "Ge": 0.01}, "threshold_shift_V": -0.213, "largest_force_left_eV_per_angstrom": 0.118, "dopants": {"Ge": {"effective_coordination_number": 3.98, "oxygen_bond_angstrom": 1.75, "share_of_its_oxygens_on_Si": 0.25, "share_of_its_oxygens_on_Hf": 0.5}, "Ho": {"effective_coordination_number": 4.73, "oxygen_bond_angstrom": 2.216, "share_of_its_oxygens_on_Si": 0.55, "share_of_its_oxygens_on_Hf": 0.35}}, "Si_O_Si_bridges": 41, "oxygens_on_one_Si": 14, "O_O_bonds": 0}, "structure_from_the_learned_potentials": {"cell_angstrom": [10.5, 10.5, 29.0], "elements": "O Si O Si O O Si Si O Si O Si O O O O Si O O O O Si Si O O O Si O O O O O Si O O O O Si O O O O Si O O Si Si Si O O O Si O O Si O O O O O O Si Si O O O O O Si Si Si Si O O O O O Hf O Hf O Hf O O O O Hf O O O Hf O O O Hf Hf O O O O O Hf O O O Hf O O O O O Hf Hf Hf Hf Hf Hf O O Hf O O O O Hf Hf O Hf O O Hf O Hf O O O O Hf Hf Hf O O O O O Ho Ho Ho Ge Ho O O Ho O O O O O O O O Ho Ge O O", "tags": "110001111000001110101000011001101010100010010100000011001001111111111100121211121111221212211211111221221222122112122122212212122222111122121211111111111111111111111", "positions_angstrom": [[3.251, 2.082, 12.375], [6.27, 2.581, 10.952], [5.775, 4.204, 5.417], [0.482, 7.724, 6.06], [7.397, 4.171, 7.426], [5.078, 3.663, 11.209], [5.613, 10.186, 10.643], [5.448, 9.06, 13.271], [7.39, 2.63, 12.124], [7.151, 4.893, 5.98], [1.87, 5.605, 8.295], [2.647, 4.184, 8.306], [4.549, 8.046, 6.318], [10.038, 4.964, 7.291], [6.949, 2.682, 9.508], [5.1, 6.606, 10.767], [6.282, 6.56, 9.725], [0.224, 9.252, 5.516], [7.428, 7.766, 9.685], [6.677, 8.81, 7.431], [5.439, 1.212, 11.084], [1.114, 0.074, 5.968], [10.056, 5.0, 5.66], [2.691, 8.866, 8.221], [0.391, 0.531, 7.336], [7.401, 5.436, 10.146], [3.492, 3.29, 11.263], [0.072, 7.45, 7.635], [1.223, 1.496, 5.187], [10.14, 5.809, 9.778], [4.37, 10.276, 13.283], [8.544, 4.627, 5.156], [2.652, 9.237, 9.826], [0.797, 4.043, 5.18], [1.705, 0.147, 13.443], [3.434, 2.932, 5.471], [6.772, 10.271, 9.528], [5.918, 7.465, 6.949], [4.088, 4.281, 7.57], [10.306, 6.548, 5.178], [1.083, 6.158, 13.431], [8.363, 1.619, 7.521], [0.286, 5.98, 8.316], [2.899, 3.338, 9.716], [2.669, 10.062, 6.021], [8.243, 3.761, 12.929], [9.507, 0.617, 8.144], [7.537, 9.067, 8.776], [5.611, 6.534, 8.241], [2.092, 7.518, 6.008], [8.942, 9.605, 8.248], [4.738, 3.371, 6.374], [0.595, 2.049, 11.686], [9.893, 1.242, 9.57], [7.131, 2.637, 7.911], [1.788, 3.089, 7.433], [9.092, 7.138, 11.726], [5.706, 2.26, 7.144], [6.842, 6.506, 6.012], [9.103, 4.558, 11.717], [4.203, 9.598, 10.144], [0.412, 0.753, 10.719], [3.516, 0.352, 16.368], [7.344, 4.735, 13.772], [2.655, 4.555, 11.827], [2.124, 8.108, 10.92], [6.18, 9.266, 11.837], [1.738, 0.071, 10.062], [3.154, 0.84, 13.495], [8.827, 5.895, 10.777], [1.808, 2.898, 5.796], [3.081, 8.616, 6.656], [1.923, 7.994, 19.008], [2.033, 9.192, 23.84], [9.238, 2.717, 19.624], [5.534, 9.189, 23.836], [7.026, 8.623, 18.899], [0.269, 6.824, 19.604], [9.232, 8.089, 19.862], [3.784, 2.792, 23.402], [1.692, 2.698, 19.211], [3.661, 1.633, 19.594], [6.671, 8.881, 14.33], [4.12, 3.541, 18.981], [3.786, 4.262, 22.012], [7.286, 4.26, 22.021], [5.551, 4.824, 18.015], [2.042, 6.748, 23.785], [10.368, 8.106, 17.611], [0.283, 4.264, 22.024], [7.283, 2.787, 23.407], [9.647, 9.181, 14.188], [5.499, 0.816, 20.121], [9.033, 6.748, 23.792], [3.71, 7.05, 19.665], [0.296, 1.324, 19.663], [3.686, 5.828, 18.084], [8.181, 0.819, 14.855], [2.038, 5.672, 20.169], [2.037, 3.94, 23.832], [7.288, 1.535, 21.821], [5.816, 8.615, 17.248], [3.792, 6.79, 21.826], [0.276, 1.538, 21.826], [3.351, 1.339, 15.054], [5.536, 5.379, 22.309], [0.281, 9.51, 22.027], [7.286, 6.788, 21.83], [7.494, 5.71, 18.189], [3.782, 9.51, 22.02], [9.032, 3.939, 23.84], [8.944, 4.26, 18.393], [2.221, 4.4, 18.347], [3.785, 8.041, 23.413], [2.129, 5.772, 15.156], [0.283, 8.043, 23.42], [9.034, 5.38, 22.316], [2.175, 7.413, 16.151], [5.535, 1.496, 23.772], [7.284, 8.04, 23.416], [3.782, 1.535, 21.821], [8.931, 0.232, 20.192], [7.286, 9.507, 22.022], [5.535, 6.746, 23.786], [8.925, 9.515, 18.347], [0.282, 2.792, 23.41], [6.866, 3.245, 18.606], [5.535, 0.124, 22.303], [0.286, 6.79, 21.835], [9.032, 9.191, 23.844], [2.032, 0.127, 22.309], [5.531, 3.938, 23.833], [7.482, 6.926, 19.793], [4.471, 8.528, 18.698], [5.753, 4.034, 16.221], [9.062, 5.577, 20.226], [2.032, 1.5, 23.777], [9.032, 0.127, 22.31], [7.351, 1.588, 19.67], [2.037, 5.38, 22.31], [2.081, 0.377, 20.21], [9.03, 1.497, 23.783], [10.439, 0.276, 18.071], [5.56, 5.989, 20.046], [10.131, 10.181, 11.67], [5.752, 5.789, 14.76], [0.618, 4.112, 12.386], [3.469, 6.593, 12.055], [1.542, 8.548, 17.316], [0.197, 8.203, 12.508], [3.8, 1.183, 17.702], [0.264, 5.273, 18.292], [10.155, 0.901, 13.559], [1.96, 4.272, 16.379], [5.661, 6.763, 16.669], [3.734, 5.418, 14.164], [7.912, 8.934, 16.574], [7.546, 0.674, 17.921], [8.919, 3.398, 16.681], [9.547, 3.101, 13.661], [4.729, 7.644, 13.468], [7.222, 2.28, 16.362], [8.138, 9.575, 14.975], [4.815, 9.914, 16.126], [2.12, 10.021, 16.604]]}, "structure_after_r2SCAN": {"cell_angstrom": [10.5, 10.5, 29.0], "elements": "O Si O Si O O Si Si O Si O Si O O O O Si O O O O Si Si O O O Si O O O O O Si O O O O Si O O O O Si O O Si Si Si O O O Si O O Si O O O O O O Si Si O O O O O Si Si Si Si O O O O O Hf O Hf O Hf O O O O Hf O O O Hf O O O Hf Hf O O O O O Hf O O O Hf O O O O O Hf Hf Hf Hf Hf Hf O O Hf O O O O Hf Hf O Hf O O Hf O Hf O O O O Hf Hf Hf O O O O O Ho Ho Ho Ge Ho O O Ho O O O O O O O O Ho Ge O O", "tags": "110001111000001110101000011001101010100010010100000011001001111111111100121211121111221212211211111221221222122112122122212212122222111122121211111111111111111111111", "positions_angstrom": [[3.341, 2.395, 12.387], [6.349, 2.728, 10.95], [5.775, 4.204, 5.417], [0.482, 7.724, 6.06], [7.397, 4.171, 7.426], [5.177, 3.843, 11.143], [5.655, 10.331, 10.63], [5.506, 9.395, 13.32], [7.502, 2.823, 12.092], [7.151, 4.893, 5.98], [1.87, 5.605, 8.295], [2.647, 4.184, 8.306], [4.549, 8.046, 6.318], [10.038, 4.964, 7.291], [7.023, 2.74, 9.502], [5.09, 6.735, 10.794], [6.251, 6.589, 9.743], [0.224, 9.252, 5.516], [7.417, 7.776, 9.681], [6.677, 8.81, 7.431], [5.503, 1.365, 11.062], [1.114, 0.074, 5.968], [10.056, 5.0, 5.66], [2.691, 8.866, 8.221], [0.391, 0.531, 7.336], [7.397, 5.5, 10.208], [3.579, 3.548, 11.253], [0.072, 7.45, 7.635], [1.223, 1.496, 5.187], [10.141, 5.821, 9.792], [4.42, 10.594, 13.324], [8.544, 4.627, 5.156], [2.693, 9.384, 9.796], [0.797, 4.043, 5.18], [1.809, 0.58, 13.575], [3.434, 2.932, 5.471], [6.798, 10.308, 9.498], [5.918, 7.465, 6.949], [4.088, 4.281, 7.57], [10.306, 6.548, 5.178], [1.142, 6.467, 13.362], [8.363, 1.619, 7.521], [0.286, 5.98, 8.316], [2.917, 3.44, 9.745], [2.669, 10.062, 6.021], [8.321, 3.909, 13.002], [9.507, 0.617, 8.144], [7.537, 9.067, 8.776], [5.611, 6.534, 8.241], [2.092, 7.518, 6.008], [8.942, 9.605, 8.248], [4.738, 3.371, 6.374], [0.689, 2.323, 11.534], [9.91, 1.303, 9.534], [7.131, 2.637, 7.911], [1.788, 3.089, 7.433], [9.126, 7.395, 11.602], [5.706, 2.26, 7.144], [6.842, 6.506, 6.012], [9.104, 4.879, 11.883], [4.252, 9.72, 10.127], [0.536, 0.97, 10.638], [3.703, 0.975, 16.416], [7.363, 4.655, 14.018], [2.772, 4.85, 11.778], [2.132, 8.332, 10.946], [6.24, 9.5, 11.877], [1.845, 0.276, 9.952], [3.27, 1.228, 13.565], [8.82, 6.071, 10.777], [1.808, 2.898, 5.796], [3.081, 8.616, 6.656], [2.09, 8.71, 18.975], [2.181, 10.056, 23.866], [9.412, 3.494, 19.595], [5.682, 10.054, 23.862], [7.151, 9.364, 18.849], [0.396, 7.614, 19.633], [9.358, 8.888, 19.877], [3.932, 3.657, 23.428], [1.853, 3.455, 19.276], [3.812, 2.376, 19.613], [6.702, 9.367, 14.422], [4.272, 4.27, 19.024], [3.934, 5.126, 22.038], [7.434, 5.125, 22.046], [5.69, 5.527, 18.049], [2.19, 7.613, 23.811], [10.496, 8.846, 17.634], [0.431, 5.129, 22.05], [7.431, 3.652, 23.433], [9.626, 9.566, 14.087], [5.663, 1.602, 20.142], [9.181, 7.612, 23.818], [3.862, 7.776, 19.675], [0.448, 2.085, 19.678], [3.825, 6.535, 18.107], [8.325, 1.35, 14.81], [2.176, 6.461, 20.202], [2.185, 4.805, 23.858], [7.436, 2.4, 21.847], [5.998, 9.161, 17.157], [3.94, 7.654, 21.852], [0.424, 2.403, 21.852], [3.549, 1.874, 15.04], [5.684, 6.244, 22.334], [0.429, 10.375, 22.053], [7.435, 7.653, 21.856], [7.61, 6.5, 18.208], [3.93, 10.374, 22.046], [9.18, 4.804, 23.866], [9.074, 5.05, 18.401], [2.343, 5.146, 18.419], [3.933, 8.906, 23.439], [2.149, 6.255, 15.167], [0.431, 8.908, 23.446], [9.182, 6.245, 22.342], [2.138, 7.958, 16.08], [5.683, 2.361, 23.798], [7.432, 8.905, 23.442], [3.931, 2.4, 21.847], [9.078, 1.025, 20.204], [7.434, 10.372, 22.048], [5.683, 7.61, 23.812], [9.071, 10.291, 18.353], [0.43, 3.657, 23.436], [7.058, 4.03, 18.639], [5.683, 0.988, 22.329], [0.434, 7.655, 21.861], [9.18, 10.056, 23.87], [2.18, 0.992, 22.335], [5.679, 4.802, 23.859], [7.615, 7.716, 19.813], [4.65, 9.143, 18.592], [5.821, 4.581, 16.315], [9.201, 6.384, 20.241], [2.18, 2.365, 23.803], [9.18, 0.992, 22.336], [7.515, 2.364, 19.665], [2.185, 6.245, 22.336], [2.229, 1.149, 20.246], [9.178, 2.362, 23.809], [10.607, 1.028, 18.085], [5.704, 6.755, 20.081], [10.351, 10.408, 11.658], [5.812, 6.1, 14.766], [0.697, 4.383, 12.289], [3.491, 6.9, 12.125], [1.682, 9.161, 17.278], [0.175, 8.428, 12.496], [3.901, 1.863, 17.725], [0.407, 6.048, 18.331], [10.292, 1.183, 13.48], [2.045, 4.858, 16.473], [5.776, 7.291, 16.54], [3.762, 5.815, 14.209], [8.073, 9.589, 16.588], [7.758, 1.476, 17.898], [9.056, 4.229, 16.664], [9.735, 3.344, 13.616], [4.834, 7.954, 13.484], [7.458, 3.01, 16.291], [8.199, 10.117, 14.95], [5.025, 10.573, 16.186], [2.332, 10.598, 16.583]]}, "notes_on_the_results": {"known_limit": "Where our DFT code holds a lanthanide's 4f shell in the core, it uses pslibrary's PAW files with an added f projector. That projector was set by agreement with VASP, so a repeat in VASP isn't wholly independent. "}, "run_times": ["melt and quench of 2 cells with the learned potential PET-MAD, 64 runs (165 atoms): 2,125 to 6,753 s each on 4 vCPUs (AMD EPYC, Intel Xeon).", "r²SCAN relaxation in our DFT code, 128 runs (165 atoms): 125 to 867 s each on 16 vCPUs (AMD EPYC, Intel Xeon).", "HSE06 single point in our DFT code, 4 runs (165 atoms): 452 to 1,089 s each on 16 vCPUs (AMD EPYC, Intel Xeon)."]}